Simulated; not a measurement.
{"title": "Ge in place of Ga, by its depth in GaN(000-1)-2×2 with Ga adatoms", "sort": "surface segregation", "process": "epitaxy on GaN from the vapour, or its doping, pretreatment or contamination", "equation": "Ge (deep) + Ga (shallow) → Ge (shallow) + Ga (deep)", "surface": "GaN(000-1)-2×2 with Ga adatoms: the face that ends in N, with one adatom over a hollow and one rest atom in each 2×2 unit. It is clean.", "series": [{"series": "surface segregation, as the dopant changes (its sublattice: cation sites; crystal: GaN; face: (000-1)-2×2 with metal adatoms; cover: none)", "what_changes": "the dopant", "here": "Ge"}, {"series": "surface segregation, as the face changes (dopant: Ge; its sublattice: cation sites; crystal: GaN; cover: none)", "what_changes": "the face", "here": "(000-1)-2×2 with metal adatoms"}], "method": {"slab": "The slab has 10 atomic layers, and was built at the bulk's r²SCAN+rVV10 lattice constants. Its lowest two layers are held, as is the underside's ending of H on three dangling bonds in four and NH₃ on the fourth. The top's reconstruction and cover were chosen, and weren't tested against others. The dopant was relaxed from the lattice's sites, and from those with four neighbours in the lattice also with one bond stretched. No other form, such as an interstitial, was searched for. For this record DFT relaxed all but the 45 held atoms of the slab's 144 (Ga₆₂GeN₆₃H₁₈), in a periodic cell of 11.01 by 11.01 Å at 120° (1.05 nm²) that is 27.5 Å high.", "dft": "Plane-wave PAW DFT in our DFT code, with a cutoff of 510 eV (around which the plane waves fade out), a 2×2 mesh of k-points shifted from Γ by 0.5 and 0.5 of a step, Gaussian smearing of 0.02 eV and a dipole correction. Structures were converged on r²SCAN+rVV10's own forces, to 0.03 eV/Å unless a doubt says otherwise, by our optimiser, in which a learned potential only chooses the next point. Each energy is then a single point with a search for lower electronic states, magnetic ones included. The values in HSE06-D3(BJ), rev-vdW-DF2 and RPBE are such single points on r²SCAN+rVV10's structures, and not those methods' own minima or saddles. RPBE has no dispersion term, so can put a state that dispersion binds, as it does a large adsorbed molecule, far too high.", "search": "Each slab was relaxed by DFT from the built lattice, with no search for rebuilt forms, so a lower form may exist.", "warnings": "The optimiser's points go through the program's interface for dynamics, which can warn of a trajectory's energy whenever the search jumps to an unrelated structure. A real change of electronic state at a given structure shows against its single point, and is then listed as a doubt."}, "known_errors": ["This sort of step missed our check against measurements. Against 6 measured segregation enthalpies on Si(001) and Ge(001), r²SCAN+rVV10 was off by 0.29 eV on average (53% of their mean size), and too low in 4. On the same structures the error was 0.30 eV (53%) in HSE06-D3(BJ), 0.26 eV (47%) in rev-vdW-DF2, 0.28 eV (51%) in RPBE. Of 9 differences over 0.3 eV between those cases, r²SCAN+rVV10 had the right sign in 8, and was off by 0.39 eV (72%) on average. The references are all one laboratory's, from growth that may not have reached equilibrium, and no compound was checked.", "On our structures, mostly of non-metals, VASP's single points repeated 133 of r²SCAN+rVV10's barriers to 0.008 eV on average (1% of their mean size), and 159 reaction energies to 0.012 eV (1%). A finer k-mesh moved such values by under 0.01 eV on average (under 1%), and by 0.17 eV at most.", "Segregation energies can depend more on the k-mesh than that average, where the dopant gives a carrier. A dopant can also give its carrier to the surface's own states, and its energy then needn't have levelled off by the deep reference's layer.", "Energies are electronic ones, extrapolated to no smearing, with no zero-point, thermal or entropy terms and no spin–orbit coupling. They hold for this slab and coverage, and the slab's size wasn't varied for this case."], "doubts": ["This thin slab has an unscreened field from the crystal's polarisation, which a thick film lacks. It shifts a charged dopant's energy with depth, so these values aren't a thick film's.", "Some of these results are doubtful; see the notes after them."], "values": [{"quantity": "segregation energy to an adatom's place", "definition": "The neutral slab's energy with the Ge atom there, less that with it in the sixth atomic layer, so it's negative where the shallower site is favoured. There is one Ge atom to 105 Å² of the face, so neither state is the dilute bulk's. Where a layer has several such sites, the lowest counts.", "eV": {"r²SCAN+rVV10": 0.09, "HSE06-D3(BJ)": 0.26, "rev-vdW-DF2": -0.01, "RPBE": 0.02}, "agreement": "The slab's 3 methods with dispersion lie on both sides of zero, and span 0.27 eV."}, {"quantity": "segregation energy to the second atomic layer", "definition": "As for the value before, at this site.", "eV": {"r²SCAN+rVV10": -0.62, "HSE06-D3(BJ)": -0.6, "rev-vdW-DF2": -0.64, "RPBE": -0.66}, "agreement": "The slab's 3 methods with dispersion agree on the sign, and span 0.04 eV, or 6% of r²SCAN+rVV10's value. RPBE, without dispersion, has the same sign as r²SCAN+rVV10."}, {"quantity": "segregation energy to the fourth atomic layer", "definition": "As for the value before, at this site.", "eV": {"r²SCAN+rVV10": -0.13, "HSE06-D3(BJ)": -0.1, "rev-vdW-DF2": -0.17, "RPBE": -0.2}, "agreement": "The slab's 3 methods with dispersion agree on the sign, and span 0.07 eV, or 54% of r²SCAN+rVV10's value. RPBE, without dispersion, has the same sign as r²SCAN+rVV10."}], "states": {"about": "All of these are r²SCAN+rVV10's, unless a key names another method. An atom's number is its place in the cell, and a bonded neighbour is any atom within about 1.3 times the sum of the covalent radii, which at a saddle can be a mere contact. Atoms' moments are Hirshfeld's. A slab's gap and edges are those of the whole thin slab at its k-points, surface states and underside included, so they aren't the material's own. Those points omit Γ, so they can overstate even the slab's gap, and serve only to compare states. The dipole is the whole cell's, and is positive where its positive end is on top.", "each": [{"state": "Ge in an adatom's place", "formula": "Ga₆₂GeN₆₃H₁₈", "forms_relaxed_by_dft": 1, "bonded_neighbours_Å": {"Ge143": "N10 2.01, N5 2.01, N8 2.01, Ga19 2.69, Ga18 2.69, Ga22 2.69"}, "bader_charges_e": {"Ge143": 1.32}, "moments_muB": {"cell": 1.0, "Ge143": 0.35, "N8": 0.15, "N10": 0.15, "N5": 0.15}, "gap_eV": {"r²SCAN+rVV10": 0.65, "HSE06-D3(BJ)": 1.27}, "band_edges_from_the_vacuum_eV": {"r²SCAN+rVV10": {"highest_filled": -5.15, "lowest_empty": -4.5}, "HSE06-D3(BJ)": {"highest_filled": -5.36, "lowest_empty": -4.09}}, "dipole_e_Å": -0.28, "positions_Å": "N5 1.91 3.31 19.30; N8 4.43 4.77 19.30; N10 1.91 6.22 19.30; Ga18 3.72 3.08 18.54; Ga19 0.81 4.77 18.54; Ga22 3.72 6.45 18.54; Ge143 2.75 4.77 20.40"}, {"state": "Ge in the second atomic layer", "formula": "Ga₆₂GeN₆₃H₁₈", "forms_relaxed_by_dft": 4, "bonded_neighbours_Å": {"Ge18": "N4 1.80, N8 1.88, N5 1.88, N30 1.90"}, "bader_charges_e": {"Ge18": 2.06}, "moments_muB": {"cell": 1.0, "Ga143": 0.58, "N10": 0.13}, "gap_eV": {"r²SCAN+rVV10": 0.9, "HSE06-D3(BJ)": 1.47}, "band_edges_from_the_vacuum_eV": {"r²SCAN+rVV10": {"highest_filled": -4.93, "lowest_empty": -4.03}, "HSE06-D3(BJ)": {"highest_filled": -5.07, "lowest_empty": -3.6}}, "dipole_e_Å": -0.34, "positions_Å": "N4 4.54 1.66 19.16; N5 1.94 3.27 19.27; N8 4.45 4.71 19.27; Ge18 3.69 3.14 18.58; N30 3.67 3.18 16.68"}, {"state": "Ge in the fourth atomic layer", "formula": "Ga₆₂GeN₆₃H₁₈", "forms_relaxed_by_dft": 4, "bonded_neighbours_Å": {"Ge41": "N30 1.87, N31 1.87, N27 1.89, N53 1.91"}, "bader_charges_e": {"Ge41": 2.06}, "moments_muB": {"cell": 1.0, "Ga143": 0.57}, "gap_eV": {"r²SCAN+rVV10": 0.64, "HSE06-D3(BJ)": 1.18}, "band_edges_from_the_vacuum_eV": {"r²SCAN+rVV10": {"highest_filled": -4.76, "lowest_empty": -4.11}, "HSE06-D3(BJ)": {"highest_filled": -4.88, "lowest_empty": -3.69}}, "dipole_e_Å": -0.51, "positions_Å": "N27 0.95 1.64 16.78; N30 3.61 3.18 16.61; N31 0.95 4.71 16.61; Ge41 1.82 3.16 16.07; N53 1.83 3.17 14.16"}, {"state": "Ge in the sixth atomic layer", "formula": "Ga₆₂GeN₆₃H₁₈", "forms_relaxed_by_dft": 4, "bonded_neighbours_Å": {"Ge63": "N53 1.87, N51 1.87, N49 1.87, N75 1.89"}, "bader_charges_e": {"Ge63": 2.07}, "moments_muB": {"cell": 1.0, "Ga143": 0.57}, "gap_eV": {"r²SCAN+rVV10": 0.59, "HSE06-D3(BJ)": 1.13}, "band_edges_from_the_vacuum_eV": {"r²SCAN+rVV10": {"highest_filled": -4.72, "lowest_empty": -4.12}, "HSE06-D3(BJ)": {"highest_filled": -4.84, "lowest_empty": -3.71}}, "dipole_e_Å": -0.74, "positions_Å": "N49 1.80 0.06 14.07; N51 -0.84 1.59 14.07; N53 1.80 3.11 14.07; Ge63 0.92 1.59 13.44; N75 0.92 1.59 11.55"}]}, "notes_on_the_results": {"doubts": ["In the deep reference an unpaired carrier is trapped on Ga143, 8.0 Å from the dopant. So that is no neutral dopant in the bulk, and each value depends on the reference's depth, through the two charges' attraction."]}, "run_times": ["r²SCAN+rVV10 relaxation in our DFT code, with the learned potential PET-MAD choosing the steps, 13 runs (144 atoms): 1,086 to 5,529 s each on 16 vCPUs (AMD EPYC, Intel Xeon).", "r²SCAN+rVV10 single point in our DFT code, with a search for lower electronic states, 13 runs (144 atoms): 347 to 1,536 s each on 16 vCPUs (AMD EPYC, AMD EPYC 9755, Intel Xeon).", "rev-vdW-DF2 single point in our DFT code, with a search for lower electronic states, 4 runs (144 atoms): 235 to 1,070 s each on 16 vCPUs (AMD EPYC, Intel Xeon).", "RPBE single point in our DFT code, with a search for lower electronic states, 4 runs (144 atoms): 323 to 649 s each on 16 vCPUs (AMD EPYC, AMD EPYC 9755, Intel Xeon).", "HSE06-D3(BJ) single point in our DFT code, with a search for lower electronic states, 4 runs (144 atoms): 25 to 44 s each on one H100."]}